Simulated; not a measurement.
{"material": "amorphous La₀.₉Sc₀.₁O₁.₅ on Si", "family": "amorphous insulators on silicon, germanium and other cubic channels", "design": {"channel": "Si", "host": "La", "guest": "Sc", "share": 0.1, "nitrogen": 0}, "what": "band alignment of amorphous La₀.₉Sc₀.₁O₁.₅ and Si(001), as the mean of 9 stacks", "method": "A stack is periodic, with two abrupt interfaces on Si(001), and has no native oxide, interlayer or hydrogen. No fixed charge is added. The insulator has just enough extra anions to take the electrons of the faces' cut bonds. The insulator was melted and quenched between the faces by the learned potential PET-MAD, with every mass set to 25 u, under restraints that keep the channel whole, its back bonds free of anions, the anions apart and the film unpolarised. Then r²SCAN relaxed it for up to about eight steps at one k-point, with the channel's inner planes held, and lined up the two sides by the potentials at their atoms. The insulator's edges are medians over 5 cells of the glass alone, which PET-MAD quenched and r²SCAN relaxed. They are from PBE0 with 1/ε∞ of exact exchange, in one snapshot of PET-MAD's zero-point and 300 K vibrations. The channel's edges are HSE06's at r²SCAN's lattice, with the valence edge raised as spin–orbit coupling raises r²SCAN's. The code is our DFT code, but for the channel's lattice and spin–orbit shift and the glass's ε∞, which are VASP's. VASP is version 6.6.1, in our patched build r9 for the channel, and its unpatched build for the permittivity. Stacks and cells of the glass are tested by their structures, with limits of our own, and those that fail are left out of the means. A stack fails if no chain of bonds leads through its insulator, if it holds a molecule of N₂, or if it partly crystallised. A cell of the glass fails for either of the last two reasons, and also counts as partly crystallised if neighbouring cations' bond-order vectors q₆ overlap by over 0.5 on average. One with a bond between two anions is also run in r²SCAN on 2×2×2 k-points, and fails unless it has a gap of at least 0.5 eV there. Any that fail several tests are counted under only one. The method's own check against measurements was made without these tests. The optical permittivity is from r²SCAN in VASP.", "check_against_measurements": {"summary": "This method failed its check, against internal photoemission from one group on 12 channels and photoemission from seven groups on silicon. Between channels, a change in the insulator's conduction edge over the channel's valence edge was 0.68 eV off (root mean square), where 0.5 was allowed and predicting no change gives 0.70. A change of insulator was 0.69 eV off for electrons, against 0.64, and 0.87 for holes, against 0.92. Without silica, both were about twice as far off as predicting no change. Against internal photoemission, the conduction edges of insulators other than silica lay 0.5 eV too low on silicon, on average, and 0.5 eV too high on germanium. Barriers for holes were 0.7 eV too high on average, and Al₂O₃'s and HfO₂'s on silicon 0.9 to 2.3 eV too high. Nine of the alloy channels weren't compared, SiGe among them. The channel's gap, which the barrier for electrons subtracts, is unchecked, as are the density, the permittivity and the bonds.", "properties": {}}, "caveats": ["The potential feels no long-range field, and it sets where the ions near the interface end up, and so the interface's dipole. Melting eight pairs again in r²SCAN moved their mean barriers by up to 0.7 eV, and the standard errors leave that out.", "A stack has a gap if r²SCAN gives it over 0.3 eV at its one k-point. The others are averaged in, and the mean is unsound if they are the majority.", "By our own rule, a cell is partly crystallised if its cations' strongest Bragg peak is over half a perfect crystal's. Glassy ones have 0.15 to 0.4 of it, and some lie between.", "The hybrid's gaps of these glasses can miss those of real films by about 2 eV either way. Silica's is 9.9 eV against a measured 8.9 (Afanas'ev and Stesmans, 2000)."], "against_photoemission": "This very pair wasn't compared. In the check's LaScO₃ on Si, the insulator's conduction edge over the channel's valence edge is 0.18 eV below one group's measured value, and the barrier for holes is within 0.1 eV of what follows from that group's gap of the insulator. This design may miss by another amount.", "percent_of_stacks_with_a_gap": 100.0, "channel_gap_ev": 1.117, "values": {"electron_barrier_ev": 1.514, "hole_barrier_ev": 2.234, "insulator_gap_ev": 4.865, "density_g_cm3": 5.774, "optical_permittivity": 4.139}, "standard_errors_of_sampling": {"electron_barrier_ev": 0.131, "hole_barrier_ev": 0.091, "insulator_gap_ev": 0.112, "density_g_cm3": 0.104, "optical_permittivity": 0.056}, "standard_deviation_between_stacks_ev": 0.225, "with_the_glass_edges_from": {"r2scan": {"electron_barrier_ev": 0.99, "hole_barrier_ev": 1.402}, "hse06": {"electron_barrier_ev": 1.308, "hole_barrier_ev": 2.074}, "dielectric_dependent_pbe0_at_rest": {"electron_barrier_ev": 1.618, "hole_barrier_ev": 2.415}}, "tests_of_the_structures": {"stacks": {"calculated": 10, "passed": 9, "partly_crystallised": 1}, "cells_of_the_glass": {"calculated": 6, "passed": 5, "partly_crystallised": 1}}, "definitions": "The barrier for holes is the channel's valence edge less the insulator's, and that for electrons is the insulator's conduction edge less the channel's. By our own rule, the glass's valence edge passes over one filled level for every 20 anions, which in oxides usually puts it 0.2 to 0.7 eV under the highest, and with nitrogen can put it further. Its conduction edge passes over up to as many empty levels that are spread over fewer than ten atoms.", "run_times": ["r²SCAN and HSE06 on the channel's crystal in our DFT code (8 atoms): 26 s on 16 vCPUs (Intel Xeon).", "melt, quench and vibrations of the glass with PET-MAD, 6 runs (95 atoms): 1,626 to 1,825 s each on 4 vCPUs (AMD EPYC).", "r²SCAN relaxation of the glass in our DFT code, 6 runs (95 atoms): 167 to 710 s each on 16 vCPUs (AMD EPYC, Intel Xeon).", "levels of the glass in our DFT code, once with HSE06 and twice with dielectric-dependent PBE0, 6 runs (95 atoms): 281 to 521 s each on 16 vCPUs (AMD EPYC).", "melt and quench of the insulator on the channel with PET-MAD, 10 runs (204 atoms): 516 to 939 s each on 16 vCPUs (AMD EPYC, Intel Xeon).", "r²SCAN relaxation of the stack in our DFT code, 10 runs (204 atoms): 164 to 266 s each on 16 vCPUs (AMD EPYC, Intel Xeon)."]}